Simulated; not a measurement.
{"formula": "RaMg2S3", "space_group": "Immm", "property": "refractive index and optical absorption", "method": {"name": "r²SCAN by independent particles, moved to HSE06's gap, without excitons, local fields, phonons or spin–orbit coupling", "program": "dft", "known_error": "In our tests on 54 crystals with direct gaps over 1.2 eV, it missed the refractive index measured below the gap by 3% on average, while Abbe numbers were about a quarter too high, and absorption near the edge was often only half the measured."}, "notes": ["The onsets share the error of HSE06's gap. In our tests on 150 semiconductors to which it gave 1 to 4 eV, HSE06 missed the measured gap by 0.3 eV on average, and was up to about 1 eV too narrow in ionic ones.", "Coordinates of k are in the reciprocal axes of the conventional cell.", "The remaining notes are on the crystal's structure and ground state.", "Nearly all the compounds of Ra from which the hull is built are copies of like elements' compounds, so a missing competing phase is likelier than usual.", "The gap in r²SCAN is typically 20 to 30% too narrow, by our tests."], "structure": {"cell": {"a": 4.207, "b": 5.25, "c": 12.996}, "sites": [["Ra", "2a", 0, 0, 0], ["Mg", "4i", 0, 0, 0.3097], ["S", "2c", 0.5, 0.5, 0], ["S", "4j", 0.5, 0, 0.2048]], "relaxed_in": "r²SCAN", "starting_structure": "a guess, made by putting other elements into another crystal's structure, with its cell estimated from like compounds, by learned potentials and a fit to DFT's volumes"}, "values": {"refractive_index_at_long_wavelengths": 2.14, "electronic_permittivity": 4.6, "refractive_index_at_589_nm": 2.22, "refractive_index_at_589_nm_by_polarisation": {"along a": 2.21, "along b": 2.24, "along c": 2.22}, "birefringence_at_long_wavelengths": 0.024, "birefringence_at_589_nm": 0.03, "abbe_number": 22, "onset_of_direct_absorption_at_1_per_μm_eV": 3.83, "onset_above_band_gap_eV": 0.65, "onset_of_direct_absorption_at_10_per_μm_eV": 4.52, "direct_absorption_at_589_nm_per_μm": 0, "efficiency_of_an_ideal_solar_cell_0.5_μm_thick_by_direct_absorption_percent": 0.2}, "ground_state": {"method": "r²SCAN", "program": "dft", "energy_above_hull_meV_per_atom": 9, "magnetic_order": "none"}, "notes_on_the_results": {"notes": ["Every transition is moved up by 0.50 eV, which makes the least direct gap 3.68 eV, as in HSE06. The band gap in HSE06 is 3.18 eV, and without phonons nothing is absorbed between the two.", "The transition across r²SCAN's least direct gap, at the zone-boundary point k = (0, 0, 1), is weak: its Kane energy 2|p|²/m is 0.41 eV, as a mean over polarisations (1.2 along a, 0.00 along b and 0.00 along c). The first transition at that point whose mean Kane energy is 1 eV or more lies 1.08 eV higher.", "Some polarisation reaches 1 per μm at 3.79 eV, and at 4.14 eV all of them do, a spread of 0.36 eV. By axis, it is first reached at 3.83 eV along a, 3.79 eV along b and 4.14 eV along c.", "Up to 11 eV, the mean ε₂, smoothed by 0.1 eV, has a peak of 8.9 at 7.0 eV.", "Sunlight (AM1.5G) offers 1.1 mA/cm² above the band gap of 3.18 eV, of which a film 500 nm thick on a mirror, with no reflection at its front, absorbs 0.1 by direct transitions. With only the radiative loss of a perfect absorber with that gap, a film's efficiency would be 0.2%. With so indirect a gap a real film also absorbs with a phonon's help, as silicon does, and could be far more efficient."]}, "run_times": {"this_property": ["HSE06 single point (6 atoms, 72 k-points): 8 s on 16 vCPUs (Intel Xeon).", "r²SCAN single point with independent-particle optics, 2 runs (6 atoms, 144 k-points): 20 s (1 k-point for the optics, 18 empty bands) and 89 s (33 empty bands, k·p interpolation between the k-points) on 4 vCPUs (Intel Xeon).", "Together these used 9.4 vCPU-minutes."]}}